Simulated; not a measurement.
{"formula": "ScZrFeRh", "space_group": "P4mm", "property": "magnetic moments under pressure", "method": {"name": "r²SCAN, from cells of slightly less and more volume with the shape and atoms relaxed, at 0 K", "program": "dft", "known_error": "In our tests of r²SCAN on three strongly magnetic metals, the net moment's fall with pressure was within 12% of the measured one in two of them, but three times too small in YFe₂, and in 29 crystals whose d ln m/d ln V was 1 or more, another meta-GGA found no magnetic order in half, and typically differed by a factor of two in the rest."}, "notes": ["The remaining notes are on the crystal's structure and ground state.", "r²SCAN puts the magnetic metals Cr, Fe and Co too low in energy beside many of their compounds, so one that has been made can seem unstable, most of all where that element is among its competing phases.", "r²SCAN can give a metal moments that are too large, or that the real one lacks, and can choose the wrong order."], "caution": "The crystal's structure or ground state is in some doubt; see the notes after the results.", "values": {"log_moment_slope_with_log_volume": 3.66, "hydrostatic_bulk_modulus_GPa": 137}, "structure": {"cell": {"a": 3.188, "c": 6.469}, "sites": [["Sc", "1a", 0, 0, 0], ["Zr", "1a", 0, 0, 0.4803], ["Fe", "1b", 0.5, 0.5, 0.2518], ["Rh", "1b", 0.5, 0.5, 0.743]], "relaxed_in": "r²SCAN", "starting_structure": "a calculated one from the Alexandria database"}, "ground_state": {"method": "r²SCAN", "program": "dft", "energy_above_hull_meV_per_atom": 120, "magnetic_order": "antiferromagnetic", "kind_of_order_is_decided_in_this_method": false}, "notes_on_the_results": {"notes": ["With 2% less and more volume (steps of 0.02 in ln V), and the shape and atoms relaxed, in the same magnetic order, the pressure changes by +2.86 and −2.61 GPa, which is a bulk modulus of 137 GPa. Each 1% of volume changes a by 0.33% and c by 0.35%.", "The integral of the spin density's size, which is 0.46 μB per atom, changes by −7.18% when squeezed and by +7.46% when stretched, so d ln m/d ln V is 3.66.", "The remaining notes are on the crystal's structure and ground state.", "The magnetic order is undecided, since the lowest states are too close to rank with confidence.", "In its magnetic order, a distortion strains the crystal by up to 0.3%, which is averaged out in the structure that is given."]}, "run_times": {"this_property": ["r²SCAN relaxation in a fixed cell, 6 runs (8 atoms, 640 k-points, spin-polarised): from 50 s (2 steps) to 2.7 min (4 steps) on 16 vCPUs (Intel Xeon), summing to 8.4 min."]}}